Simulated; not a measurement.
{"formula": "Ta2FePtSn2", "space_group": "I-42d", "property": "point defect", "of": {"defect": "Sn vacancy"}, "method": {"name": "HSE06 supercell at one k-point, with the atoms held where r²SCAN left them after a search in PBEsol, and corrected for its size", "program": "VASP 6.6.1, with our DFT code for the band gap and the permittivities, and pydefect 0.10.1 for the correction"}, "notes": ["Charges from +2 to −4 were calculated, in a supercell of 60 atoms whose images lie 11.4 Å apart. There, at one mean-value k-point, away from Γ, VASP relaxed 18 defect structures with PBEsol, and then, with r²SCAN, the best at each charge that the defect held. A relaxation stops, often at its first step in the second functional, once it is predicted to gain under 4 meV more in the first or 8 meV in the second, and that gain is counted. One that runs out of steps may have up to 50 meV left. The size correction (after Kumagai and Oba) uses a static permittivity of 31 to 32 by axis.", "Each charge's spin was chosen at a k-point that splits degenerate levels, and in PBEsol unless another came close there, so a higher one may be the true one.", "HSE06 may make the gap of a non-magnetic compound of Fe far too wide, as it does pyrite's by over 1 eV, so levels may lie nearer one edge or both than is given.", "The remaining notes are on the crystal's structure and ground state.", "r²SCAN puts the magnetic metals Cr, Fe and Co too low in energy beside many of their compounds, so one that has been made can seem unstable, most of all where that element is among its competing phases.", "In an intermetallic compound, boride, carbide or silicide of a transition metal, the gap in r²SCAN can be too wide as well as too narrow."], "caution": "Some of these results are doubtful; see the notes after them.", "values": {"host_band_gap_eV": 1.4, "stable_charges": null, "transition_levels": [{"charges": "0/-1", "above_valence_band_eV": null, "below_conduction_band_eV": null}, {"charges": "-1/-2", "above_valence_band_eV": null, "below_conduction_band_eV": null}, {"charges": "-2/-3", "above_valence_band_eV": null, "below_conduction_band_eV": null}]}, "structure": {"cell": {"a": 6.107, "c": 12.094}, "sites": [["Ta", "8d", 0.2348, 0.25, 0.125], ["Fe", "4a", 0, 0, 0], ["Pt", "4b", 0, 0, 0.5], ["Sn", "8d", 0.7638, 0.25, 0.125]], "relaxed_in": "r²SCAN", "starting_structure": "a calculated one from the Open Quantum Materials Database"}, "ground_state": {"method": "r²SCAN", "program": "our DFT code", "energy_above_hull_meV_per_atom": 9, "magnetic_order": "none"}, "notes_on_the_results": {"notes": ["VASP then ran HSE06 on seven of the defect's structures and on the perfect cell, with the atoms held. Those are the states that were stable in r²SCAN or might become so, and the hybrid hasn't tested any other charge. The valence-band top is the perfect cell's highest level, moved by r²SCAN's step from its k-point to the true top, and the gap of 1.4 eV is HSE06's by our DFT code. These values leave out spin–orbit coupling, which narrows the ground state's gap by 0.05 eV.", "The study in r²SCAN has these doubts. A separate search, for the crystal's doping limits, found this defect lower, with a formation energy at the valence-band top of 4.54 eV at a charge of +3. So which charges are stable isn't settled, nor is any level or energy that this undercuts. The hybrid ran only on its structures, so a level beside a charge of +3 isn't settled here either.", "A charge of +1 isn't counted, since its last carriers may belong to the host, and stay near the defect only in so small a cell. But it may be a real state of the defect.", "As the Fermi level rises through the gap, the defect's charge seems to go from +1 to 0, then −1, then −2, then −3. (+1/0) isn't settled, and came out 0.64 eV above the valence-band top and 0.77 eV below the conduction-band bottom. (0/−1) isn't settled, and came out 0.75 eV above the valence-band top and 0.65 eV below the conduction-band bottom. (−1/−2) isn't settled, and came out 0.99 eV above the valence-band top and 0.41 eV below the conduction-band bottom. (−2/−3) isn't settled, and came out 1.02 eV above the valence-band top and 0.38 eV below the conduction-band bottom.", "Counting from the valence-band top, the study from r²SCAN's energies, in the same gap, has (0/−1) at 0.33 eV; (−1/−2) at 0.76 eV; (−2/−3) at 0.86 eV; (−3/−4) at 0.95 eV. Not all of that study's levels are settled.", "At a charge of 0, with two unpaired electrons, its 2 nearest Fe (at first 2.59 Å away) move about 0.05 Å outwards, its 2 nearest Pt (at first 2.69 Å away) move about 0.1 Å inwards, and its 5 nearest Ta (at first 2.88 to 3.05 Å away) move about 0.05 Å inwards. At a charge of −1, with three unpaired electrons, its 2 nearest Fe (at first 2.59 Å away) move about 0.05 Å outwards, its 2 nearest Pt (at first 2.69 Å away) move about 0.05 Å inwards, and its 5 nearest Ta (at first 2.88 to 3.05 Å away) move about 0.05 Å inwards. At a charge of +1, with one unpaired electron, its 2 nearest Fe (at first 2.59 Å away) move by under 0.05 Å on average, its 2 nearest Pt (at first 2.69 Å away) move about 0.1 Å inwards, and its 5 nearest Ta (at first 2.88 to 3.05 Å away) move by under 0.05 Å on average. At a charge of −2, with two unpaired electrons, its 2 nearest Fe (at first 2.59 Å away) move about 0.05 Å outwards, its 2 nearest Pt (at first 2.69 Å away) move about 0.1 Å inwards, and its 5 nearest Ta (at first 2.88 to 3.05 Å away) move about 0.1 Å inwards. At a charge of −3, with one unpaired electron, its 2 nearest Fe (at first 2.59 Å away) move about 0.05 Å outwards, its 2 nearest Pt (at first 2.69 Å away) move about 0.05 Å inwards, and its 5 nearest Ta (at first 2.88 to 3.05 Å away) move about 0.15 Å inwards.", "At a charge of +1, HSE06 leaves a force of 1.0 eV/Å, net of any in the perfect cell, on an atom, so that state might gain up to some tenths of an eV by relaxing.", "At a charge of +1, 0, −1, −2 and −3 the host's own atoms have taken moments in the hybrid, which the runs without spin lack. That can make it far too stable, so these levels and energies can't be trusted. This method has missed carriers that trap themselves on low-spin Co in its oxides, so it may miss one on Fe and Pt here, and a level near a band edge may in truth be deeper.", "In r²SCAN another spin lay about as low at a charge of −2. The hybrid wasn't run with that spin, so such a charge may be more stable than it seems here.", "The remaining notes are on the crystal's structure and ground state.", "The crystal lies 9 meV per atom above another structure of this formula, one from our own calculations in space group R3m."], "on_the_method": {"known_error": "This sort of defect wasn't checked systematically, but donors' levels deeper than 0.1 eV were 0.3 eV from measured ones on average, and anion vacancies' 0.5 eV."}}, "run_times": {"this_property": ["Our DFT code, r²SCAN single point (12 atoms, 75 k-points): 12 s on 4 vCPUs (AMD EPYC).", "Our DFT code, HSE06 single point with band energies (12 atoms, 75 k-points, bands at 3 k-points): 88 s on 16 vCPUs (AMD EPYC).", "Our DFT code, r²SCAN single point with band energies (12 atoms, 75 k-points, bands at 4 k-points): 9 s on 4 vCPUs (AMD EPYC).", "Our DFT code, r²SCAN DFPT Γ-point phonons, permittivity and Born charges with their ground state (12 atoms, 5×5×5 k-mesh, further k-points of its own for the field's response): 99 s on 16 vCPUs (AMD EPYC).", "pydefect, finite-size charge corrections, 28 runs: 2 to 3 s each on 4 vCPUs, summing to 68 s.", "Its runs, timed or not, include those on the perfect crystal, and the semilocal search for the defect's structures."]}}